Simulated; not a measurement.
{"formula": "CuZn3Ga", "space_group": "Cmcm", "property": "plasma frequency and Fermi velocity", "method": {"name": "r²SCAN", "program": "The DFT code and BoltzTraP2 26.3.1", "known_error": "In our tests on 28 metals, its plasma frequencies missed the measured ones by 13% in the median and were mostly too high, most of all in the magnets Fe and FeSn, at 1.7 and 2.6 times the measured."}, "notes": ["BoltzTraP2 interpolated the bands from 606 irreducible k-points. The sums over the Fermi surface are at 300 K, without spin–orbit coupling. The plasma frequency is Drude's, unscreened. All electrons are taken to have one mean free path λ, which isn't calculated. Correlations that make electrons heavier are left out."], "values": {"plasma_frequency_eV": 7.09, "rms_fermi_velocity_1e5_m_per_s": 11.6, "resistivity_times_mean_free_path_1e-16_ohm_m2": 12.1, "lowest_plasma_frequency_eV": 5.82, "highest_plasma_frequency_eV": 7.66, "resistivity_times_mean_free_path_along_best_axis_1e-16_ohm_m2": 10.5, "resistivity_times_mean_free_path_along_worst_axis_1e-16_ohm_m2": 16.6}, "structure": {"cell": {"a": 4.237, "b": 11.612, "c": 5.822}, "sites": [["Cu", "4c", 0, 0.0019, 0.25], ["Zn", "4c", 0, 0.3839, 0.25], ["Zn", "8f", 0, 0.1804, 0.508], ["Ga", "4c", 0, 0.6131, 0.25]], "relaxed_in": "r²SCAN", "starting_structure": "a calculated one from the Alexandria database"}, "ground_state": {"method": "r²SCAN", "program": "dft", "energy_above_hull_meV_per_atom": 50, "magnetic_order": "none"}, "notes_on_the_results": {"notes": ["The plasma frequency is 7.66 eV along c, 7.63 along a and 5.82 along b, with a root mean square of 7.09. On their own k-mesh, these sums have 0.21 states per eV and atom at the Fermi level.", "The resistivity times λ is 10.5 × 10⁻¹⁶ Ω m² along a, 11.0 along c and 16.6 along b, with a harmonic mean of 12.1."]}, "run_times": {"this_property": ["r²SCAN single point with band energies, 5 runs (10 atoms, 320 k-points): from 10 s (bands at 99 k-points) to 19 s (bands at 606 k-points) on 16 vCPUs, summing to 70 s.", "BoltzTraP2, band interpolation and Boltzmann transport, 3 runs (10 atoms, 6 bands): from 11 s (261 irreducible k-points) to 17 s (99 irreducible k-points) on 4 vCPUs (AMD EPYC), summing to 40 s.", "Together these used 21 vCPU-minutes."]}}